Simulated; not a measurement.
{"defect": "a vacancy of O", "place": "1.5 Å into the amorphous Si₄O₅N₂ from interface 1, Si(001) under Si₄O₅N₂", "stack": "Si₄O₅N₂ on Si(001)", "series": ["the O vacancy in a stack of Si₄O₅N₂ on Si(001), by its depth at interface 1, Si(001) under Si₄O₅N₂"], "model": "The clean cell has 236 atoms and is 11.5 × 11.5 Å in the plane. It repeats 18 Å of Si and 11 Å of amorphous Si₄O₅N₂, with no vacuum. In the plane the Si has r²SCAN's lattice constant (a = 5.444 Å). The film is one small, fully bonded network of about 2.4 g/cm³, which stands in for the glass. The channel's atoms with one, two and three bonds to O or N number 4, 4 and 1 at interface 1, and 4, 5 and 3 at interface 2. The cell is one of 48 networks that were annealed by switching bonds under a model of springs, with six H atoms on chosen sorts of site. The learned potential PET-MAD relaxed the lowest, and r²SCAN chose among eight for a low energy, a clean gap, a small field in the channel and a usual density. The cell was aged until 47 anneals and pushes with PET-MAD proposed nothing that r²SCAN put 0.01 eV lower. r²SCAN then relaxed its atoms and its period. A real interface has many local structures, and this is only one.", "method": "Plane-wave PAW DFT in our DFT code, with waves that fade out about a cutoff of 510 eV and end at 561, the one k-point (¼, ¼, ¼) and 0.01 eV of Gaussian smearing. The meta-GGA r²SCAN and the screened hybrid HSE06 each relaxed all the atoms, at a fixed lattice. The learned potential PET-MAD, which knows no charge, relaxed 48 starts near this site and proposed 12 forms. Rough neutral single points, and then the relaxed states' orbitals, suggested which charges could be stable with the Fermi level between about -1.6 and 2.7 eV on HSE06's scale below. No charge past ±4 was tried, nor past ±2 in a cell that differs from the clean one only by an O atom or an added H. r²SCAN relaxed the likeliest forms, and some that were built by rule, with the charge +2 or 0. In each charge that it held, it also relaxed any new form among the lowest two that another learned potential found from those forms and 32 or more distortions. That search had two rounds, whose starts and forms are counted together, repeats included. The second had more and other distortions, and handed up to twice as many forms to r²SCAN. HSE06 relaxed the lowest of them and further starts, with the charge 0. Each charge's lowest state was then solved again, in every functional, with a free spin and a search for lower electronic states. A charge counts only if it stays at the defect. Its periodic images are removed by this study's own solution of Komsa and Pasquarello's model, with a Gaussian charge and a fitted dipole between layers of calculated permittivity, lined up at the far atoms. As a check, HSE06 relaxed each state again in a cell of twice the area, without that search. A layer's band edges are calculated apart, in the same functional on a k-mesh, and lined up by the potential at its inner atoms. They are the bulk material's, and lack a thin layer's confinement, though a monolayer's are those of the lone sheet. A crystal's have r²SCAN's shift from spin–orbit coupling, which nothing else has, and a glass's lie in the tails of its bands. No energy has vibrations or temperature.", "known_errors": "Against 10 measured levels of dangling bonds at Si and SiC under SiO₂, HSE06 was 0.58 eV off on average (28% of the gap). That failed our check, as it did no better between like cases than predicting no change. On Si its +1/0 levels were on average 0.31 eV too low (28%), and its 0/−1 levels 0.13 eV too high (12%). On SiC those of a C adatom over a second-layer C, which may not be the measured centre, were 2.01 eV too high (62%). Against 46 measured levels of main-group defects in bulk crystals, placed in the middle of such stacks' channels, HSE06 gave a value for 43, and was 0.13 eV off on average (7% of the gap). That missed our marks, but beat predicting no change between like cases. Against 24 measured levels of transition metals placed likewise, HSE06 was 0.18 eV off on average (13% of the gap). That passed our check. Against 9 measured levels in insulators, which are less surely assigned, HSE06 gave a value for 7, and was 0.54 eV off on average (8% of the insulator's calculated gap), mostly too low. That missed our marks, but beat predicting no change between like cases. Against 36 measured valence offsets at insulators, HSE06 was 0.73 eV off on average (36% of their size), mostly too low. That missed our marks, but beat predicting no change between like cases. HSE06's isotropic hyperfine couplings were a median of 22% from 9 measured ones. That missed our marks, but beat predicting no change between like cases. A 4×4 k-mesh moved r²SCAN's formation energies of seven defects by up to 0.03 eV (about 1%) in a stack on Si that is 12 Å wide, and a Si vacancy's by 0.18 eV (about 5%) in one of 11 Å. The search for forms had one round unless the method says two, and it can miss a lower one, above all in a glass. After one round, a harder search put some charge over 0.1 eV lower in r²SCAN in 18 of 70 random defects, by 0.55 eV on average (19% of those formation energies) and up to 1.3. After two, a third round did so in 8 of 50 others, by 0.47 eV on average (23% of those formation energies) and up to 1.0. A state with fewer than two unpaired electrons had our DFT code's light search for lower electronic states, and its standard one lowered none of 180 such states. In 139 defects, VASP's r²SCAN levels on the same structures differed by 0.02 eV on average (0.8% of the first layer's HSE06 gap).", "notes": ["Other charges were tried only in r²SCAN, which gave none that HSE06 took up. This cell can't show a shallow level.", "The defect may have further levels in its own layer's wider gap, since a charge whose orbital lies in the bands of Si can't be kept on it here."], "conventions": "Edges, levels and orbitals count from each functional's own valence edge of Si, where that layer comes nearest to the defect. A formation energy has the Fermi level there, and exchanges atoms with O₂ molecules. Atoms keep their numbers in the clean stack. The near atoms' places count from the defect's centre, with z across the layers. Each is at its periodic image nearest that, so a bond may cross the cell's edge. An IAO charge is an atom's charge in our DFT code's intrinsic atomic orbitals.", "the_site_in_the_clean_stack_in_HSE06": {"atoms": [{"atom": "O231", "bonds_angstrom": ["Si 1.619", "Si 1.626"], "bond_angles_degrees": [133.0], "iao_charge": -0.92}], "distances_between_its_neighbours_angstrom": [2.98]}, "band_edges_eV": {"HSE06": {"Si": {"valence": 0.0, "conduction": 1.13}, "amorphous Si₄O₅N₂": {"valence": -2.45, "conduction": 3.56}}, "HISS": {"Si": {"valence": 0.0, "conduction": 1.41}, "amorphous Si₄O₅N₂": {"valence": -2.77, "conduction": 4.09}}, "TASK": {"Si": {"valence": 0.0, "conduction": 1.0}, "amorphous Si₄O₅N₂": {"valence": -2.33, "conduction": 4.29}}, "r²SCAN": {"Si": {"valence": 0.0, "conduction": 0.76}, "amorphous Si₄O₅N₂": {"valence": -2.05, "conduction": 2.99}}, "G₀W₀ from HSE06, in the bulk crystal, on HSE06's scale, with no like correction to the defect's levels": {"known_error": "G₀W₀'s edges aren't shown to be better than the hybrids'. It has no vertex terms or vibrations, its gap of Si is 1.41 eV, or 26% over the 1.12 measured at room temperature, and a start from r²SCAN made seven crystals' gaps 6 to 15% narrower.", "Si": {"valence": -0.55, "conduction": 0.86}}}, "lowest held charges as the Fermi level rises through the gap of Si": {"HSE06": ["0"], "HISS": ["0"], "TASK": ["0"], "r²SCAN": ["0"]}, "charge_states": [{"charge": "0", "formation_energy_eV": {"HSE06": 5.21, "HISS": 5.6, "r²SCAN": 5.4}, "in_HSE06": {"net_spin_moment_mu_B": 0, "atoms": [{"atom": "Si178", "bonds_angstrom": {"N128": 1.719, "N136": 1.724, "N131": 1.733, "Si176": 2.43}, "bond_angles_degrees": [90.7, 104.0, 104.8, 109.3, 110.6, 133.8], "iao_charge": 1.08, "iao_charge_in_the_clean_stack": 1.58}, {"atom": "Si176", "bonds_angstrom": {"O191": 1.684, "O206": 1.694, "N135": 1.751, "Si178": 2.43}, "bond_angles_degrees": [90.7, 110.2, 110.3, 110.6, 111.8, 121.2], "iao_charge": 1.3, "iao_charge_in_the_clean_stack": 1.74}], "distances_across_the_defect_angstrom": {"Si178–Si176": 2.43}, "new_bonds_angstrom": {"Si176–Si178": 2.43}, "largest_move_of_a_host_atom_angstrom": {"within 5 Å": 0.45, "beyond": 0.12}, "included_correction_for_periodic_images_eV": 0.0, "near_atoms_angstrom": {"Si176": [0.63, 0.33, 1.19], "Si178": [-1.24, 0.57, -0.34], "O191": [1.52, -1.1, 1.26], "N136": [-1.6, -0.07, -1.9], "O206": [1.64, 1.69, 1.11], "N135": [-0.45, 0.44, 2.56], "N131": [-1.26, 2.18, -0.97], "N128": [-2.62, 0.48, 0.68], "Si179": [-2.17, 0.19, 2.3], "O222": [2.44, -1.78, -1.01], "O224": [1.83, 2.43, -1.32], "Si180": [2.27, -2.39, 0.49], "Si116": [-1.54, 1.58, -2.58], "O202": [-1.04, -2.95, 1.43], "Si109": [2.16, -1.08, -2.47], "Si115": [-1.99, -1.58, -2.63], "Si110": [2.16, 1.44, -2.59]}}, "change of HSE06's formation energy in a cell of twice the area, eV": 0.01, "higher_forms_without_the_electronic_search": {"r²SCAN": [{"eV_higher": 0.87, "net_spin_moment_mu_B": 0, "new_bonds_angstrom": {"N135–Si178": 1.72, "Si173–Si176": 2.45}, "broken_bonds_angstrom": {"N135–Si173": 3.22}}, {"eV_higher": 1.13, "net_spin_moment_mu_B": 0, "new_bonds_angstrom": {"N128–Si176": 1.78, "Si149–Si178": 2.38}, "broken_bonds_angstrom": {"N128–Si149": 3.5}}]}}], "charges_tried_and_not_held": {"r²SCAN": {"+2": "a hole lay in the stack's own filled states, wholly or in part"}}, "agreement_of_the_functionals": {"formation_energies_of_one_sign": "1 of 1"}, "run_times": ["r²SCAN relaxation in our DFT code, 7 runs (235 to 236 atoms): 60 to 495 s each on 16 vCPUs (AMD EPYC, Intel Xeon).", "search of the defect's forms with the learned potential PET-MAD, 2 runs (235 atoms): 289 to 372 s each on 16 vCPUs (AMD EPYC).", "r²SCAN single point with a search for lower states in our DFT code, 2 runs (235 to 236 atoms): 93 to 322 s each on 16 vCPUs (AMD EPYC, Intel Xeon).", "r²SCAN rough single points on the proposed forms in our DFT code, 4 runs (235 atoms): 66 to 231 s each on 16 vCPUs (AMD EPYC, Intel Xeon).", "relaxations with a learned potential, and not DFT, 2 runs (235 atoms): 4 to 5 s each on one shared H100.", "HSE06 relaxation in our DFT code, 2 runs (235 to 236 atoms): 245 to 283 s each on 16 vCPUs (AMD EPYC).", "HSE06 single point with a search for lower states in our DFT code (236 atoms): 29 s on one H200.", "HSE06 single point with a search for lower states in our DFT code (235 atoms): 755 s on 32 vCPUs (Intel Xeon).", "HISS single point with a search for lower states in our DFT code (235 atoms): 775 s on 32 vCPUs (AMD EPYC 9755).", "HISS single point with a search for lower states in our DFT code (236 atoms): 48 s on one H200.", "TASK single point with a search for lower states in our DFT code, 2 runs (235 to 236 atoms): 90 to 252 s each on 16 vCPUs (AMD EPYC, AMD EPYC 9755).", "HSE06 relaxation in our DFT code (472 atoms): 36 s on one H200.", "HSE06 relaxation in our DFT code (471 atoms): 1,499 s on 32 vCPUs (AMD EPYC 9755)."]}